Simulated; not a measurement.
{"material": "amorphous Si₆₉Al₃₁ oxynitride with 40% N", "family": "silicate glasses and oxynitrides", "design": {"base": "Si", "second": "Al", "second_percent": 31, "third": null, "third_percent": 0, "fourth": null, "fourth_percent": 0, "nitrogen": 40}, "nominal_atomic_percent": {"Al": 12.22, "N": 24.24, "O": 36.35, "Si": 27.19}, "method": "One cell of this glass, which learned potentials quenched from the melt and DFT then relaxed. One cell's values scatter about the glass's. Springs kept the hot anions from pairing. So fast a quench leaves more disorder than a real glass has, and the composition may really crystallise or unmix. VASP then calculated the cells in r²SCAN+rVV10 at one k-point, without spin. A learned potential proposes how the ions follow a strain or a field, and directions in which it slides are pinned. That can leave one cell's modulus a fifth too high. The moduli are Voigt's averages, an upper bound. Neighbours are counted within 1.32 times the cation's usual distance to its three nearest anions, and their means are over the cations. The mean bond length averages each kind of bond's median. The formation energy is from the elements' crystals and molecules, with no correction. The electrons' responses are plain r²SCAN's. The spectrum is of independent electrons on a finer mesh, with the empty bands raised by HSE06's shift. Tauc's line is fitted where α is 30,000 to 200,000 per cm, and no gap is given where it ends well below the cells' lowest transitions. The index is at 633 nm, from ε∞ in a finite field, with that spectrum's dispersion.", "check_against_measurements": {"summary": "Against measurements on dense films and bulk glasses of oxides and oxynitrides, this method's mean error, and its root-mean-square error in a change, were: density 1% low and 5% (45 cases); Young's modulus 18% low and 21% (29 cases); index 1% high and 3% (34 cases); dielectric constant κ 3% low and 37% (76 cases); Tauc gap 13% low and 23% (31 cases, and 1 with no value). Over amorphous materials of all sorts, they were 1% high and 2% for 50 bond lengths, and 1% high and 13% for 53 coordination numbers. No formation energy or thermal conductivity was compared.", "properties": {"density": {"bar": "met", "least_change_taken_as_resolved": "12%"}, "Young's modulus": {"bar": "missed, with an error in a change of 21% (23% among films), against a bar of 11% and 64% for predicting no change", "least_change_taken_as_resolved": "26%"}, "refractive index": {"bar": "missed, with an error in a change of 4.1% among films, against a bar of 3.5% and 19% for predicting no change", "least_change_taken_as_resolved": "7%"}, "dielectric constant κ": {"bar": "missed, with an error in a change of 37% (45% among films), against a bar of 15% and 90% for predicting no change", "least_change_taken_as_resolved": "57%"}, "Tauc gap": {"bar": "missed, with an error in a change of 23%, against a bar of 9% and 39% for predicting no change", "least_change_taken_as_resolved": "26%"}, "mean bond length": {"bar": "missed, with an error in a change of 2.7% among films, against a bar of 2% and 22% for predicting no change", "least_change_taken_as_resolved": "4%"}, "mean coordination number": {"bar": "missed, with an error in a change of 13% (15% among films), against a bar of 10% and 69% for predicting no change", "least_change_taken_as_resolved": "17%"}}}, "atoms_in_the_cell": {"Al": 12, "N": 24, "O": 36, "Si": 27}, "density_g_per_cm3": 2.784, "youngs_modulus_gpa": 166.567, "mean_coordination": 4.128, "mean_bond_length_angstrom": 1.742, "formation_energy_ev_per_atom": -2.208, "static_dielectric_constant": 6.271, "refractive_index": 1.739, "tauc_gap_ev": 5.696, "bulk_modulus_gpa": 107.603, "shear_modulus_gpa": 67.056, "electronic_dielectric_constant": 2.966, "hse06_gap_between_levels_at_gamma_ev": 5.036, "failures": [], "structure_from_the_learned_potential": {"cubic_cell_side_angstrom": 10.6, "positions_angstrom": {"Al": [[9.602, 5.021, 2.175], [6.169, 7.346, 9.784], [0.936, 0.469, 3.656], [3.967, 8.046, 5.423], [6.813, 6.113, 2.795], [6.359, 0.218, 2.52], [5.004, 8.06, 2.17], [4.453, 2.511, 2.304], [7.149, 3.248, 1.621], [6.914, 8.858, 4.775], [1.026, 4.861, 0.1], [9.262, 9.947, 0.85]], "N": [[8.886, 9.113, 4.56], [0.834, 5.361, 7.003], [3.544, 8.078, 3.56], [6.129, 5.026, 7.119], [2.277, 4.007, 5.605], [5.766, 7.464, 5.741], [7.899, 10.116, 2.055], [7.952, 4.595, 9.117], [7.931, 7.21, 10.464], [4.02, 9.963, 5.224], [2.827, 5.122, 0.759], [9.501, 6.169, 3.755], [10.004, 5.811, 0.332], [10.477, 7.878, 6.025], [5.265, 5.678, 9.841], [9.77, 3.764, 5.169], [4.369, 2.082, 4.305], [7.755, 1.551, 8.166], [5.11, 8.381, 8.499], [6.957, 9.615, 6.72], [7.719, 5.055, 1.547], [8.811, 5.817, 6.585], [7.103, 5.233, 4.446], [10.471, 8.67, 0.249]], "O": [[10.086, 7.197, 8.611], [5.616, 3.173, 8.878], [10.349, 1.378, 9.243], [3.478, 1.827, 1.055], [5.258, 3.864, 1.372], [2.424, 0.03, 3.009], [2.197, 7.995, 1.4], [4.825, 9.924, 2.402], [5.144, 6.259, 1.944], [0.64, 2.165, 3.717], [4.164, 10.588, 9.881], [2.998, 6.866, 6.229], [2.353, 1.715, 9.168], [8.549, 10.274, 9.892], [1.773, 10.527, 0.399], [6.183, 1.908, 2.322], [4.544, 4.887, 4.939], [7.212, 7.165, 8.088], [3.527, 4.812, 7.874], [8.825, 1.21, 4.235], [5.537, 1.333, 6.596], [6.53, 7.882, 3.192], [8.937, 3.292, 2.675], [5.023, 8.296, 0.363], [10.292, 10.512, 2.467], [0.684, 8.214, 3.481], [0.541, 10.437, 5.237], [0.649, 2.544, 7.154], [6.349, 0.019, 4.341], [1.974, 5.994, 3.285], [0.791, 3.772, 9.457], [2.565, 8.509, 9.619], [9.586, 10.236, 7.378], [3.151, 3.703, 3.045], [0.689, 4.287, 1.864], [7.597, 2.534, 0.091]], "Si": [[1.532, 8.935, 0.237], [3.621, 9.808, 3.571], [2.539, 5.392, 6.68], [6.197, 8.214, 7.282], [10.058, 9.552, 5.996], [9.708, 2.576, 3.936], [3.592, 3.552, 4.666], [9.634, 7.383, 10.181], [8.903, 10.42, 3.354], [4.995, 0.764, 5.153], [8.248, 5.517, 0.0], [4.135, 8.983, 9.683], [10.277, 6.592, 7.128], [9.12, 0.522, 8.682], [2.193, 4.757, 2.283], [0.935, 2.371, 8.745], [6.782, 0.575, 7.226], [7.615, 5.58, 7.741], [0.631, 3.831, 6.155], [7.215, 2.953, 9.206], [2.955, 0.931, 10.464], [8.745, 5.182, 4.986], [5.865, 5.613, 5.544], [5.043, 4.678, 8.453], [2.05, 7.558, 2.936], [10.021, 7.666, 4.348], [4.56, 5.222, 0.725]]}}, "structure_relaxed_by_dft": {"cubic_cell_side_angstrom": 10.595, "positions_angstrom": {"Al": [[9.594, 5.021, 2.172], [6.165, 7.343, 9.773], [0.933, 0.479, 3.649], [3.963, 8.043, 5.432], [6.802, 6.105, 2.793], [6.349, 0.221, 2.515], [5.001, 8.054, 2.168], [4.458, 2.517, 2.302], [7.155, 3.247, 1.632], [6.906, 8.859, 4.773], [1.021, 4.861, 0.103], [9.264, 9.954, 0.855]], "N": [[8.882, 9.111, 4.561], [0.831, 5.358, 6.994], [3.546, 8.065, 3.563], [6.131, 5.012, 7.114], [2.269, 4.005, 5.595], [5.762, 7.455, 5.739], [7.89, 10.11, 2.053], [7.953, 4.595, 9.117], [7.928, 7.216, 10.454], [4.026, 9.953, 5.228], [2.819, 5.114, 0.754], [9.506, 6.163, 3.756], [10.002, 5.819, 0.34], [10.478, 7.88, 6.023], [5.255, 5.676, 9.829], [9.755, 3.76, 5.176], [4.367, 2.078, 4.299], [7.767, 1.554, 8.165], [5.119, 8.397, 8.5], [6.963, 9.606, 6.705], [7.716, 5.059, 1.547], [8.806, 5.825, 6.576], [7.095, 5.225, 4.44], [10.467, 8.677, 0.243]], "O": [[10.089, 7.192, 8.608], [5.62, 3.165, 8.882], [10.355, 1.376, 9.258], [3.472, 1.841, 1.056], [5.261, 3.867, 1.37], [2.418, 0.021, 3.011], [2.2, 7.993, 1.393], [4.818, 9.914, 2.401], [5.137, 6.255, 1.938], [0.633, 2.173, 3.712], [4.175, 10.592, 9.894], [2.997, 6.863, 6.239], [2.363, 1.719, 9.156], [8.54, 10.266, 9.892], [1.776, 10.53, 0.395], [6.184, 1.912, 2.327], [4.534, 4.887, 4.938], [7.194, 7.151, 8.092], [3.53, 4.787, 7.859], [8.813, 1.209, 4.241], [5.549, 1.332, 6.591], [6.522, 7.87, 3.198], [8.92, 3.294, 2.68], [5.018, 8.287, 0.366], [10.285, 10.514, 2.463], [0.686, 8.207, 3.473], [0.542, 10.438, 5.227], [0.65, 2.535, 7.15], [6.338, 0.025, 4.334], [1.973, 5.986, 3.277], [0.784, 3.773, 9.455], [2.567, 8.51, 9.606], [9.589, 10.243, 7.375], [3.159, 3.704, 3.039], [0.68, 4.277, 1.863], [7.603, 2.53, 0.102]], "Si": [[1.531, 8.937, 0.23], [3.615, 9.797, 3.577], [2.534, 5.384, 6.677], [6.198, 8.213, 7.277], [10.06, 9.552, 5.994], [9.693, 2.577, 3.939], [3.587, 3.547, 4.663], [9.632, 7.387, 10.175], [8.89, 10.415, 3.353], [4.994, 0.763, 5.154], [8.242, 5.524, 0.002], [4.141, 8.988, 9.683], [10.275, 6.593, 7.121], [9.123, 0.524, 8.689], [2.188, 4.747, 2.277], [0.937, 2.37, 8.743], [6.791, 0.571, 7.226], [7.617, 5.572, 7.735], [0.625, 3.826, 6.153], [7.223, 2.951, 9.211], [2.959, 0.94, 10.46], [8.736, 5.181, 4.982], [5.861, 5.607, 5.542], [5.047, 4.667, 8.445], [2.054, 7.553, 2.931], [10.022, 7.662, 4.345], [4.554, 5.218, 0.717]]}}, "run_times": ["melt and quench on the learned potential PET-MAD-S 1.6 (with VASP's single points, to correct its pressure), 6 runs (99 atoms): 6,741 to 7,685 s each on 4 vCPUs (AMD EPYC).", "r²SCAN+rVV10 relaxation in VASP, 6 runs (99 atoms): 188 to 415 s each on 16 vCPUs (AMD EPYC, Intel Xeon).", "r²SCAN response to a field in VASP, 4 runs (99 atoms): 481 to 978 s each on 16 vCPUs (AMD EPYC).", "r²SCAN+rVV10 force constants in VASP, 4 runs (99 atoms): 304 to 604 s each on 16 vCPUs (AMD EPYC, Intel Xeon).", "r²SCAN+rVV10 elastic constants in VASP, 6 runs (99 atoms): 450 to 795 s each on 16 vCPUs (AMD EPYC, Intel Xeon).", "HSE06 levels in VASP, 4 runs (99 atoms): 90 to 135 s each on 16 vCPUs (AMD EPYC).", "r²SCAN optical spectrum in VASP, 4 runs (99 atoms): 359 to 462 s each on 16 vCPUs (AMD EPYC)."]}